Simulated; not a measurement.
{"property": "binding of a point defect to a dislocation", "host": "AlAs", "host_structure": "zinc-blende", "dislocation": "perfect 60° dislocation", "burgers_vector": "1/2⟨110⟩, 4.02 Å long", "line": "⟨110⟩", "glide_plane": "{111}", "core": "As core", "form": "glide set, with a 5/7 ring and a single period (rings as seen along the line)", "defect": "P in place of As", "series": ["Substitutes for As, and its vacancy, at the perfect 60° dislocation (As core) in AlAs, by defect", "P in place of As at the dislocations of AlAs, by dislocation"], "definition": "The defect's energy in the perfect crystal less that at its best place found at the core, each over the same cell without it, so that a positive value means attraction. The defect is defined by the atoms added and removed, and may take any shape. The main value has the Fermi level at the middle of each method's own gap, and on each side the charge that HSE06 makes stable there, among those found. The cores' own bands keep their filling.", "cell": "A periodic cell of 576 atoms, 16.1 Å long along the line, has two straight dislocations of opposite sign. Each lies 20 Å from the nearest other, and the cell was strained to cancel its mean stress, except along the line. They were begun undissociated, and the cell is too small for widely split partials. The two cores are chemically unlike, and can carry opposite charges, which shifts each one's electrostatic potential. One dislocation takes the defect.", "method": "Plane-wave PAW DFT in our DFT code, at 0 K, with no vibrations or spin–orbit coupling. Every run has a cutoff of 330 eV (the middle of its fade, and below the program's default for many elements), with our DFT code's larger frozen core for As, and Gaussian smearing of 0.01 eV. r²SCAN relaxed the structures, at its own lattice. The values in HSE06 and a dielectric-dependent r²SCAN hybrid (12.1% exact exchange, which is 1/ε∞ in r²SCAN) are single points on those. Each supercell's energy follows our DFT code's search for lower electronic states, magnetic ones included. The reference is a perfect supercell of 576 atoms with the same length along the line. Forces are under 0.02 eV/Å, at the k-point (¼, ¼, ¼). Charged cells have Kumagai and Oba's correction, with r²SCAN's static permittivity (a mean of 10.3), and the two cells are aligned by the potential at the atoms farthest from the cores. A charge counts only where our own test finds its carriers bound to the defect, and not spread through the cell or along a core. A carrier that only a hybrid's own relaxation would trap is missed.", "search": "At the core the learned potential PET-MAD made 57 relaxations, from unlike sites and from random leaps. At each charge of the main search another learned potential relaxed 37 starts. DFT relaxed 23 structures: the lowest of those and some sites picked for their strain or bonding, and at other charges its own lowest and some with a bond opened. The perfect crystal was searched likewise, with 3 in DFT.", "known_errors": "This kind of calculation missed its small check against measurements. In Si, r²SCAN binds neutral O 44% and neutral B 90% more strongly than measured, and neutral Au 53% more weakly, though measurements average over sites. A weaker check of sites, mostly against images of nitride alloys, passed with 9 of 10: in eight cases in GaN, AlN and diamond (four from one experiment) r²SCAN puts the solute on the observed side of the core, as its size alone would, and in GaN it picks the dislocation that gathers more Al, but not the one that gathers more Mg. Binding energies in other hosts, and the charge levels, are unchecked. In 15 repeats, a cell with 1.8 times the atoms changed r²SCAN's binding by 0.025 eV (3%) on average, and by up to 0.08 eV (20%) for a charged dopant in GaAs. In 5, a longer line changed it by 0.016 eV (1%) on average. In 29 random cases, two searches from different seeds, one twice as wide and neither with exchanges of atoms, gave main values within 0.05 eV in 25. For a vacancy and an interstitial in SiC they differed by 0.6 and 0.7 eV (19 and 66%). In 6 cases the energy at some charge differed by over 0.1 eV, so the other charges and the levels are less sure. On 67 bindings in 14 semiconductors, r²SCAN in VASP differed by 0.024 eV (2%) on average, and at most by 0.18 eV (43%), for Cu in InP. That leaves out five in which VASP ended in another spin state, and those in which it gave no value. In 58 tests of r²SCAN, PBEsol and RPBE on small cells, these settings gave forces within 0.5% of those at 600 eV with the default cores.", "charge": {"at_the_core": 0, "in_the_perfect_crystal": 0}, "binding_energy_eV": {"r²SCAN": 0.19, "HSE06": 0.19, "dielectric-dependent r²SCAN hybrid": 0.19}, "agreement": "All find attraction. They span 0.00 eV, or 0% of their mean size.", "by_charge": {"+2": {"r²SCAN at the core": "4 Al at 2.33–2.35 Å, 0.0 μB, but not stable while the clean core is neutral, so the core itself may hold these carriers", "r²SCAN in the perfect crystal": "leaves holes in a band"}, "+1": {"r²SCAN at the core": "4 Al at 2.33–2.37 Å, 1.0 μB, but not stable while the clean core is neutral, so the core itself may hold these carriers", "r²SCAN in the perfect crystal": "not calculated"}, "0": {"r²SCAN at the core": "4 Al at 2.32–2.38 Å, 0.0 μB", "r²SCAN in the perfect crystal": "4 Al at 2.40 Å, 0.0 μB", "binding_eV": {"r²SCAN": 0.19, "HSE06": 0.19}}, "−2": {"r²SCAN at the core": "changes the other dislocation's bonds, probably by passing carriers to it", "r²SCAN in the perfect crystal": "leaves electrons in a band"}}, "charge_levels": {"about": "Transitions between the charges that count, in eV above the perfect crystal's valence edge, so with no shallow, hydrogen-like ones. HSE06 has only the charges that r²SCAN makes stable, or nearly so, in or near its gap, at the core or in the crystal. The core's are given only within the window in which the clean core stays neutral, as judged by the clean array's bands and by opening or forming a bond to trap two carriers, with like trials of one. Here it's narrowed by a deeper trap, which separate runs found by relaxing a guest's charged form without the guest.", "r²SCAN": {"crystal's_gap": 1.81, "in_the_perfect_crystal": "none found", "window": [0.59, 1.35], "at_the_core": "none found", "binding_eV_with_the_Fermi_level_at_the_window's_ends": [0.21, 0.19]}, "HSE06": {"crystal's_gap": 2.09, "in_the_perfect_crystal": "none found", "window": [0.83, 1.65], "at_the_core": "none found", "binding_eV_with_the_Fermi_level_at_the_window's_ends": [0.21, 0.19]}}, "by_place": {"about": "r²SCAN's binding at each unlike place that it relaxed, with the charge 0 there and in the perfect crystal.", "columns": ["x from the core's middle (Å)", "y", "the clean site's volume (% over the crystal's)", "nearest atoms", "binding (eV)"], "rows": [[-0.9, -3.6, -7.6, "4 Al at 2.32–2.38 Å", 0.19], [-4.2, -3.4, -5.3, "4 Al at 2.34–2.38 Å", 0.12], [2.4, -3.4, -5.3, "4 Al at 2.33–2.40 Å", 0.11], [-1.3, -0.3, -4.3, "3 Al + 1 As at 2.34–2.39 Å", 0.06], [10.3, 9.9, 0.0, "4 Al at 2.39–2.40 Å", 0.0, "between the dislocations"], [0.7, -0.2, 8.5, "2 Al + 1 As at 2.31–2.35 Å", -0.12]]}, "structures_in_r²SCAN": {"about": "Of the main states. Atoms are given in Å from the guest, with z along the line, and at the core y normal to {111}. The crystal's nearest neighbours are 2.46 Å apart. A Löwdin charge depends on its basis, and suits only a comparison of the two places.", "clean_core": {"period_ang": 4.02, "in_8.03_ang_of_line": {"rings_of_3_4_5_or_7_atoms": {"5": 2, "7": 6}, "atoms_without_their_four_usual_neighbours": {"As bonded to 2 Al and 1 As": 2, "As bonded to 3 Al and 1 As": 2}}, "shortest_and_longest_bonds_ang": {"Al–As": [2.38, 2.6], "As–As": [2.46, 2.46]}, "least_and_greatest_bond_angle_deg": [81, 135]}, "at_the_core": {"ang_from_the_core's_middle": 3.7, "side": "the extra half-plane's (compressed)", "clean_site's_Voronoi_volume_percent_over_the_crystal's": -7.6, "clean_site's_neighbours": {"Al": 4}, "electron's_potential_energy_at_the_clean_site_over_the_far_atoms'_eV": 0.43, "nearest_atoms": "4 Al at 2.32–2.38 Å", "ang_off_its_site": 0.02, "host_atoms_that_moved_over_0.3_bonds": 0, "Lowdin_charge_e": -0.35, "moment_added_to_the_cell_muB": 0.0, "atoms": ["P 0.00 0.00 0.00", "Al -0.99 0.86 -1.91", "Al 0.01 -2.32 -0.11", "Al 2.12 0.95 -0.31", "Al -0.98 0.85 2.00", "As -0.45 3.24 -1.65", "As 3.27 0.13 1.67", "As 1.66 3.34 -0.39", "As -3.31 0.20 -1.88", "As 1.14 -3.13 1.86", "As -2.30 -3.06 -0.01", "As -3.30 0.20 2.12", "As 1.14 -3.13 -2.14", "As -0.01 0.00 -3.99", "As -0.01 -0.01 4.01", "As 3.27 0.14 -2.33", "As -0.44 3.23 2.35", "Al 2.17 0.97 3.70"]}, "in_the_perfect_crystal": {"nearest_atoms": "4 Al at 2.40 Å", "ang_off_its_site": 0.0, "host_atoms_that_moved_over_0.3_bonds": 0, "Lowdin_charge_e": -0.35, "moment_added_to_the_cell_muB": 0.0, "relaxation_volume_from_the_cell's_pressure_ang3": -5.0, "atoms": ["P 0.00 0.00 0.00", "Al 0.00 -2.40 0.00", "Al 2.26 0.80 0.00", "Al -1.13 0.80 -1.96", "Al -1.13 0.80 1.96", "As -1.15 3.26 -2.00", "As -1.15 3.26 2.00", "As 1.15 -3.26 2.00", "As 2.31 3.26 0.00", "As -3.46 0.00 -2.00", "As 3.46 0.00 2.00", "As -3.46 0.00 2.00", "As 3.46 0.00 -2.00", "As 1.15 -3.26 -2.00", "As -2.31 -3.26 0.00", "As 0.00 0.00 4.00", "As 0.00 0.00 -4.00"]}}, "run_times": ["r²SCAN relaxation of the host alone in the dipole's cell, with a search for lower electronic states, in our DFT code (576 atoms): 31 s on one H100.", "a search of a defect's sites and shapes, with the learned potential PET-MAD, 2 runs (576 atoms): 254 to 266 s each on 16 vCPUs (AMD EPYC 9755, Intel Xeon).", "r²SCAN relaxation of the defect in the dipole's cell, with a search for lower electronic states, in our DFT code, 23 runs (576 atoms): 29 to 174 s each on one H100.", "relaxations with a learned potential, and not DFT, 7 runs (576 atoms): 2 to 10 s each on one shared H100.", "r²SCAN relaxation of the host after the guest has left, in the dipole's cell, with a search for lower electronic states, in our DFT code, 5 runs (576 atoms): 30 to 56 s each on one H100.", "HSE06 single point of the defect in the dipole's cell, with a search for lower electronic states, in our DFT code, 2 runs (576 atoms): 49 to 51 s each on one H100.", "HSE06 single point of the host alone in the dipole's cell, with a search for lower electronic states, in our DFT code (576 atoms): 49 s on one H100.", "r²SCAN relaxation of carriers that the clean core traps, in the dipole's cell, with a search for lower electronic states, in our DFT code, 8 runs (576 atoms): 31 to 216 s each on one H100.", "HSE06 single point of carriers that the clean core traps, in the dipole's cell, with a search for lower electronic states, in our DFT code, 2 runs (576 atoms): 49 to 68 s each on one H100.", "dielectric-dependent r²SCAN hybrid single point of the defect in the dipole's cell, with a search for lower electronic states, in our DFT code (576 atoms): 69 s on one H100.", "dielectric-dependent r²SCAN hybrid single point of the host alone in the dipole's cell, with a search for lower electronic states, in our DFT code (576 atoms): 70 s on one H100.", "r²SCAN relaxation of the host alone in the perfect supercell, with a search for lower electronic states, in our DFT code (576 atoms): 24 s on one H100.", "r²SCAN relaxation of the defect in the perfect supercell, with a search for lower electronic states, in our DFT code, 3 runs (576 atoms): 25 to 36 s each on one H100.", "HSE06 single point of the defect in the perfect supercell, with a search for lower electronic states, in our DFT code (576 atoms): 51 s on one H100.", "HSE06 single point of the host alone in the perfect supercell, with a search for lower electronic states, in our DFT code (576 atoms): 50 s on one H100.", "dielectric-dependent r²SCAN hybrid single point of the defect in the perfect supercell, with a search for lower electronic states, in our DFT code (576 atoms): 70 s on one H100.", "dielectric-dependent r²SCAN hybrid single point of the host alone in the perfect supercell, with a search for lower electronic states, in our DFT code (576 atoms): 72 s on one H100."]}